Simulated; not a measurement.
{"formula": "V6Rh12Zn", "space_group": "R-3", "property": "Bader charges", "method": {"name": "r²SCAN, with Bader's analysis of the density", "program": "our DFT code", "known_error": "In our tests on over 100 crystals, our DFT code's and VASP's mean charges of an element differed by 0.01 e in the median, and by about 0.3 e at most, in perchlorates, where our DFT code's match a calculation with all the electrons."}, "notes": ["Sites are numbered by element in the order of the structure's list, and are given only where an element's atoms differ by 0.05 e or more.", "A Bader charge is not an oxidation state: in a salt it's usually smaller, and in an alloy it also counts how the atoms share the space.", "Our own script averages the atoms' charges, and gives any maximum of the density on a bond between two like atoms of a non-metal or metalloid to those atoms.", "Electrons between the atoms, as in an electride, count as an atom's unless the density has a maximum there."], "caution": "The crystal's structure or ground state is in some doubt; see the notes after the results.", "values": {"mean_charges_e": {"V": 1.14, "Rh": -0.61, "Zn": 0.45}, "charges_of_unlike_sites_e": {"Rh1": -0.56, "Rh2": -0.66}, "mean_basin_volumes_Å3": {"V": 9.5, "Rh": 15.8, "Zn": 11.2}}, "structure": {"cell": {"a": 11.68, "c": 6.549}, "sites": [["V", "18f", 0.0239, 0.2672, 0.3449], ["Rh", "18f", 0.0083, 0.1416, 0.6608], ["Rh", "18f", 0.0635, 0.5626, 0.6688], ["Zn", "3a", 0, 0, 0]], "relaxed_in": "r²SCAN", "starting_structure": "a calculated one from the Alexandria database"}, "ground_state": {"method": "r²SCAN", "program": "our DFT code", "energy_above_hull_meV_per_atom": 86, "magnetic_order": "none", "kind_of_order_is_decided_in_this_method": false}, "notes_on_the_results": {"notes": ["The remaining notes are on the crystal's structure and ground state.", "The magnetic order is undecided, since the lowest states are too close to rank with confidence."]}, "run_times": {"this_property": ["Our DFT code, r²SCAN single point with Bader charges (19 atoms, 392 k-points): 16 s on 16 vCPUs (AMD EPYC)."]}}